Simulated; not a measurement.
{"formula": "Mn5CrO12", "space_group": "C2/m", "property": "lattice thermal conductivity", "of": {"temperature_K": 600}, "method": {"name": "the phonons' Boltzmann equation with three-phonon, four-phonon and isotope scattering but none by spins, and wave-like tunnelling between branches, on forces from r²SCAN+U+rVV10", "program": "The DFT code, phono3py 4.13 and FourPhonon 1.3, with our own scripts for the force constants", "known_error": "In our test of r²SCAN+rVV10 near 300 K on 14 crystals of layers or chains, and none of molecules, it was typically a factor of 1.4 from the measured value, and mostly too high. None of those was a metal or a magnet, or held hydrogen."}, "notes": ["The conductivity is a mean over directions, for the perfect lattice as it is at 0 K, whether or not that survives to this temperature.", "The force constants were fitted to the forces in 78 randomly displaced supercells, with Born charges found by perturbation theory with PBEsol+U, on the crystal as relaxed in that, with a U of 2.8 eV on Cr and 3.9 eV on Mn.", "Across weak bonds the value is the least sure: in three layered crystals, other random supercells moved it by 11 to 24%, and the ratio of the best direction to the worst by up to 37%.", "The forces are those of the ferromagnetic state that was calculated, at 0 K. Heat that the spins carry is left out, and so is their scattering of phonons. That scattering would lower the lattice's part, above all where the spins are disordered. In our test at 300 K, MnF₂, MnO and MnTe, and NiO and Fe₂O₃ with a U, came out at 0.7 to 1.4 times their measured conductivities, but Cr₂O₃ at 3.4 times.", "The strongest bonds set the cubic forces' share, which says little of a loosely held atom.", "The carriers' medians are weighted by the heat that each mode carries, and that of the free path needn't be the product of the other two. These medians follow whichever modes still carry the heat, so more scattering can raise them.", "The carriers' speed along a direction is only its part that way, and the figures that name no direction are of the mean.", "Branches are counted from the lowest at each wavevector.", "The phonons' mesh has 350 wavevectors, and a listed mode's share of the heat is that of all its equivalent wavevectors together. The modes nearest Γ also stand for the longer waves that the mesh misses, so their shares, and those of the lowest frequencies, depend on the mesh.", "Tunnelling between branches is in the conductivity, and is left out of the shares of the heat and of the medians.", "This cell is nearly made up of copies of a smaller one, whose branches it folds together, so tunnelling's share isn't settled. In our test, on structures that a learned potential relaxed and with its forces, practically pure MgO, Si and AlN in cells of 16 to 64 atoms got 11 to 25% less conductivity than in their own cells, and up to 22% of it counted as tunnelling, against under 1%.", "The crystal is taken as perfectly ordered, and any mixing of its elements on one kind of site, as in a solid solution, would usually lower the conductivity, and greatly if their masses differ widely.", "An element's sites are numbered in the order in which the structure lists them.", "The heat capacity and the diffusivity too are the vibrations' alone.", "Wavevectors q are in the reciprocal axes of the conventional cell.", "The remaining notes are on the crystal's structure and ground state.", "In our tests on oxides, the gap in r²SCAN with a U missed measured ones by 0.5 eV on average, and was about as often too wide as too narrow.", "r²SCAN+U+rVV10 can choose the wrong magnetic order, or give one to a crystal that really has none."], "structure": {"cell": {"a": 4.967, "b": 8.604, "c": 8.951, "beta": 100.66}, "sites": [["Mn", "2a", 0, 0, 0], ["Mn", "4g", 0, 0.3333, 0], ["Mn", "4h", 0, 0.1667, 0.5], ["Cr", "2d", 0, 0.5, 0.5], ["O", "4i", 0.1293, 0, 0.3927], ["O", "4i", 0.2977, 0, 0.8927], ["O", "8j", 0.2025, 0.1666, 0.1073], ["O", "8j", 0.1317, 0.3325, 0.3927]], "relaxed_in": "r²SCAN+U+rVV10 (U = 1.7 eV on Mn and 1 eV on Cr)", "starting_structure": "a calculated one from the Alexandria database"}, "values": {"conductivity_W_per_m_K": 24, "conductivity_by_axis_W_per_m_K": {"a": 36, "b": 33, "c": 2.9}, "principal_conductivities_W_per_m_K": [1.7, 33, 36], "isotopically_pure_conductivity_W_per_m_K": 24, "conductivity_in_100_nm_grains_W_per_m_K": 18, "conductivity_by_axis_within_one_100_nm_grain_W_per_m_K": {"a": 28, "b": 26, "c": 2.1}, "frequency_below_which_heat_is_carried_in_100_nm_grains_cm-1": {"50%": 172, "90%": 356}, "percent_of_heat_by_the_lowest_three_branches_in_100_nm_grains": 21, "lattice_thermal_diffusivity_mm2_per_s": 6.6, "isochoric_heat_capacity_MJ_per_m3_K": 3.58, "heat_carriers": {"median_free_path_nm": 22, "median_speed_km_per_s": 5.1, "median_lifetime_ps": 4.0, "percent_of_heat_capacity_that_carries_half_the_heat": 4.0}, "heat_carriers_along_the_best_direction": {"median_speed_km_per_s": 4.5, "median_lifetime_ps": 3.8, "percent_of_heat_capacity_that_carries_half_the_heat": 2.6}, "heat_carriers_along_the_worst_direction": {"median_speed_km_per_s": 1.8, "median_lifetime_ps": 12, "percent_of_heat_capacity_that_carries_half_the_heat": 0.19}, "frequency_below_which_heat_is_carried_cm-1": {"50%": 153, "90%": 331}, "percent_of_heat_by_frequency_cm-1": {"0 to 50": 6, "50 to 100": 24, "100 to 150": 21, "150 to 200": 13, "200 to 250": 11, "250 to 300": 10, "300 to 350": 7, "350 to 400": 4, "over 400": 5}, "percent_of_heat_by_branch": {"1": 7, "2": 9, "3": 6, "4": 12, "5": 10, "6": 13, "7 to 54": 41}, "modes_that_carry_the_most_heat": [{"branch": 4, "at": "q = (0, 1/5, 1/5)", "equivalent_wavevectors": 4, "frequency_cm-1": 70, "speed_km_per_s": 8.3, "lifetime_ps": 10, "percent_of_heat": 1.3}, {"branch": 2, "at": "q = (0, 1/5, 1/5)", "equivalent_wavevectors": 4, "frequency_cm-1": 46, "speed_km_per_s": 5.2, "lifetime_ps": 20, "percent_of_heat": 1.0}, {"branch": 5, "at": "q = (1/7, 1/5, 0)", "equivalent_wavevectors": 4, "frequency_cm-1": 108, "speed_km_per_s": 8.5, "lifetime_ps": 6.3, "percent_of_heat": 0.9}, {"branch": 5, "at": "q = (1/7, 0, 0)", "equivalent_wavevectors": 2, "frequency_cm-1": 84, "speed_km_per_s": 8.5, "lifetime_ps": 8.7, "percent_of_heat": 0.9}, {"branch": 5, "at": "q = (0, 1/5, 2/5)", "equivalent_wavevectors": 4, "frequency_cm-1": 74, "speed_km_per_s": 7.8, "lifetime_ps": 9.1, "percent_of_heat": 0.9}, {"branch": 5, "at": "q = (1/7, 1/5, 1/5)", "equivalent_wavevectors": 4, "frequency_cm-1": 110, "speed_km_per_s": 8.5, "lifetime_ps": 6.9, "percent_of_heat": 0.8}, {"branch": 6, "at": "q = (1/7, 1/5, −2/5)", "equivalent_wavevectors": 4, "frequency_cm-1": 116, "speed_km_per_s": 8.4, "lifetime_ps": 8.1, "percent_of_heat": 0.8}, {"branch": 4, "at": "q = (0, 1/5, 0)", "equivalent_wavevectors": 2, "frequency_cm-1": 68, "speed_km_per_s": 8.7, "lifetime_ps": 9.8, "percent_of_heat": 0.8}], "heat_capacity_weighted_anharmonic_linewidth_percent_of_frequency": 1.4, "cubic_forces_at_classical_thermal_displacements_percent_of_harmonic": 18, "four_phonon_percent_of_heat_carrying_phonons_scattering": 9, "tunnelling_percent_of_conductivity": null}, "ground_state": {"method": "r²SCAN+U+rVV10", "program": "dft", "energy_above_hull_meV_per_atom": 104, "magnetic_order": "ferromagnetic"}, "notes_on_the_results": {"notes": ["The direction of the lowest principal value lies along the normal to a and b.", "The conductivity would be 12% higher without four-phonon scattering, and 10% lower in the relaxation-time approximation.", "Our own correction for the longest sound waves, which phono3py's mesh samples poorly, gives 5% of the conductivity.", "The grains' walls are taken to scatter every phonon. The conductivity in grains includes 1.4 W/(m K) of tunnelling, which was calculated again with the walls' scattering added to the modes' widths. The values by axis within one grain include tunnelling.", "Tunnelling isn't calculated again for the mean values without four-phonon scattering and with one isotope of each element, but is held at 1.4 W/(m K).", "By the fitted force constants, the lowest optical mode at Γ is 39 cm⁻¹, moving the atoms mostly along b, with 54% of its kinetic energy on Mn (22% on Mn3 and 21% on Mn2), 36% on O (12% on O3 and 12% on O4) and 10% on Cr; and the lowest mode of the waves that double the cell, at q = (0, 0, 1/2), is 28 cm⁻¹, moving the atoms mostly along b, with 64% of its kinetic energy on Mn (43% on Mn2 and 21% on Mn1) and 36% on O (24% on O3 and 12% on O2). Under 40 cm⁻¹ the fit can be off by tens of cm⁻¹, and can hide a weak instability. A mode can be low because its atoms are heavy, so these shares needn't show which atom is held most loosely.", "A separate calculation of its harmonic spectrum, by frozen waves, found no imaginary mode at its own wavevectors."]}, "run_times": {"this_property": ["Drawing of randomly displaced supercells: 2 s on 4 vCPUs (AMD EPYC).", "r²SCAN+U+rVV10 single point, 82 runs (spin-polarised): from 20 s (54 atoms, 2×2×2 k-mesh) to 2.7 min (90 atoms, 18 k-points) on 16 vCPUs, summing to 80 min.", "PBEsol+U single point, 4 runs (18 atoms, spin-polarised): from 10 s to 15 s (both of those: 48 k-points) on 4 vCPUs (AMD EPYC), summing to 47 s.", "PBEsol+U single point (18 atoms, 240 k-points, spin-polarised): 18 s on 16 vCPUs (AMD EPYC).", "PBEsol+U search for the lowest filling of the orbitals, 2 runs (18 atoms, spin-polarised, light settings): 7 s (12 k-points) and 40 s (18 k-points) on 4 vCPUs (AMD EPYC).", "PBEsol+U relaxation, 3 runs (18 atoms, spin-polarised): from 9 s (108 k-points, 2 steps) to 28 s (108 k-points, 10 steps) on 16 vCPUs (AMD EPYC), summing to 58 s.", "PBEsol+U single point with band energies, 3 runs (18 atoms, 245 k-points, spin-polarised): from 21 s (bands at 53 k-points) to 33 s (bands at 207 k-points) on 16 vCPUs (AMD EPYC), summing to 79 s.", "PBEsol+U DFPT permittivity and Born charges with their ground state (18 atoms, 245 k-points, further k-points of its own for the field's response, spin-polarised): 1.8 min on 16 vCPUs (AMD EPYC).", "phono3py and FourPhonon, phonon Boltzmann transport with three-phonon scattering and randomly sampled four-phonon processes, after a fit of force constants to given forces (18 atoms, 350 three-phonon q-points): 5.1 min on 16 vCPUs (Intel Xeon).", "Together these used 24 vCPU-hours."]}}